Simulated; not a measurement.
{"formula": "TiV", "space_group": "P2_1/m", "property": "Bader charges", "method": {"name": "r²SCAN, with Bader's analysis of the density", "program": "our DFT code", "known_error": "In our tests on over 100 crystals, our DFT code's and VASP's mean charges of an element differed by 0.01 e in the median, and by about 0.3 e at most, in perchlorates, where our DFT code's match a calculation with all the electrons."}, "notes": ["Sites are numbered by element in the order of the structure's list, and are given only where an element's atoms differ by 0.05 e or more.", "A Bader charge is not an oxidation state: in a salt it's usually smaller, and in an alloy it also counts how the atoms share the space.", "Our own script averages the atoms' charges, and gives any maximum of the density on a bond between two like atoms of a non-metal or metalloid to those atoms.", "Electrons between the atoms, as in an electride, count as an atom's unless the density has a maximum there.", "The remaining notes are on the crystal's structure and ground state.", "r²SCAN's large moments on V made several metals' volumes over 5% too large in our tests."], "caution": "The crystal's structure or ground state is in some doubt; see the notes after the results.", "structure": {"cell": {"a": 6.914, "b": 4.491, "c": 6.31, "beta": 103.6}, "sites": [["Ti", "2e", 0.0132, 0.25, 0.1329], ["Ti", "2e", 0.0019, 0.25, 0.6165], ["Ti", "2e", 0.6674, 0.25, 0.794], ["V", "2e", 0.3436, 0.25, 0.9512], ["V", "2e", 0.347, 0.25, 0.4633], ["V", "2e", 0.6661, 0.25, 0.2875]], "relaxed_in": "r²SCAN", "starting_structure": "a calculated one from the Open Quantum Materials Database"}, "values": {"mean_charges_e": {"Ti": 0.46, "V": -0.46}, "charges_of_unlike_sites_e": {"Ti1": 0.37, "Ti2": 0.4, "Ti3": 0.6, "V1": -0.51, "V2": -0.52, "V3": -0.34}, "mean_basin_volumes_Å3": {"Ti": 14.2, "V": 17.5}}, "ground_state": {"method": "r²SCAN", "program": "our DFT code", "energy_above_hull_meV_per_atom": 50, "magnetic_order": "antiferromagnetic"}, "notes_on_the_results": {"notes": ["The remaining notes are on the crystal's structure and ground state.", "Only some starts reach its moments, and DFT often gives such a metal moments that the real one lacks, so this one's may not be real."]}, "run_times": {"this_property": ["Our DFT code, r²SCAN single point with Bader charges (12 atoms, 448 k-points, spin-polarised): 1.8 min on 16 vCPUs (AMD EPYC)."]}}